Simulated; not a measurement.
{"material": "amorphous Ti₀.₆Zn₀.₄O₁.₃₇N₀.₁₅ on GaN", "family": "amorphous insulators on GaN and silicon carbide", "design": {"channel": "GaN", "host": "Ti", "guest": "Zn", "share": 0.4, "nitrogen": 0.1}, "what": "band alignment of amorphous Ti₀.₆Zn₀.₄O₁.₃₇N₀.₁₅ on GaN(0001)", "method": "The line-up is the mean of 10 stacks in r²SCAN, and the insulator's edges are the median of 6 vibrating cells in dielectric-dependent PBE0. All were quenched with the learned potential PET-MAD. The channel's edges are HSE06's, with spin–orbit coupling. The code is our DFT code, but for the channel's lattice and spin–orbit shift and the permittivity, which are VASP's. The interfaces are abrupt, with no interlayer. A stack has a gap if r²SCAN gives it over 0.3 eV at its one k-point. The others are averaged in, and the barriers are unsound if they are the majority. The optical permittivity is from r²SCAN in VASP.", "check_against_measurements": {"summary": "Barriers for holes were compared with 18 photoemission values from three groups, mostly of simple oxides on GaN. A change of insulator within one group's values was 0.63 eV off, against 1.03 eV for predicting no change, but among the metal oxides alone it was hardly better than predicting no change. Barriers for electrons failed the same check (1.6 eV off, no better than no change), and oxynitrides, the interface's own dipole and the other properties are unchecked.", "properties": {"barrier for holes": {"bar": "missed, with an error in a change of 0.63 eV, where 0.5 was allowed and predicting no change gives 1.03", "least_change_taken_as_resolved": "0.65 eV"}}, "failed": {"barrier for electrons": "an error in a change of 1.63 eV, against a bar of 0.50 and 1.60 for predicting no change"}}, "known_limit": "Against 12 measured cases on GaN and SiC, ten of this method's conduction edges were within about 0.8 eV, as often high as low. MgO's was about 3 eV too low, and that of an oxide of Al and Ti 1.5 eV too high. So a change in the barrier for electrons between insulators was no better than predicting none.", "caveats": ["By our own rule, a cell is partly crystallised if its cations' strongest Bragg peak is over half a perfect crystal's. Glassy ones have 0.15 to 0.4 of it, and some lie between.", "The hybrid's gaps of these glasses can miss those of real films by about 2 eV either way. Silica's is 9.9 eV against a measured 8.9 (Afanas'ev and Stesmans, 2000), and MgO's barriers on GaN are 2.3 eV for holes and 0.1 for electrons, against a measured 1.2 and 2.8 (Supardan and colleagues, 2019)."], "against_photoemission": "This very pair wasn't compared. In the check's TiO₂ on GaN, the insulator's conduction edge over the channel's valence edge is 0.53 eV above one group's measured value, and the barrier for holes is 0.34 eV above one group's measured value. Nitrogen moves the valence edge, and this design may miss by another amount.", "percent_of_stacks_with_a_gap": 100.0, "channel_gap_ev": 3.154, "values": {"electron_barrier_ev": 0.784, "hole_barrier_ev": 0.353, "insulator_gap_ev": 4.291, "density_g_cm3": 4.077, "optical_permittivity": 4.718}, "standard_errors_of_sampling": {"electron_barrier_ev": 0.111, "hole_barrier_ev": 0.114, "insulator_gap_ev": 0.124, "density_g_cm3": 0.023, "optical_permittivity": 0.054}, "partly_crystallised_but_counted_with_the_rest": {"stacks": "0 of 10", "cells_of_the_glass": "0 of 6"}, "definitions": "The barrier for holes is the channel's valence edge less the insulator's, and that for electrons is the insulator's conduction edge less the channel's. By our own rule, the glass's valence edge passes over one filled level for every 20 anions, which in oxides usually puts it 0.2 to 0.7 eV under the highest, and with nitrogen can put it further. Its conduction edge passes over up to as many empty levels that are spread over fewer than ten atoms.", "run_times": ["r²SCAN and HSE06 on the channel's crystal in our DFT code (4 atoms): 11 s on 16 vCPUs (Intel Xeon).", "melt, quench and vibrations of the glass with PET-MAD, 6 runs (114 atoms): 2,360 to 2,569 s each on 4 vCPUs (AMD EPYC).", "r²SCAN relaxation of the glass in our DFT code, 6 runs (114 atoms): 377 to 679 s each on 16 vCPUs (Intel Xeon).", "levels of the glass in our DFT code, once with HSE06 and twice with dielectric-dependent PBE0, 6 runs (114 atoms): 500 to 1,072 s each on 16 vCPUs (Intel Xeon).", "melt and quench of the insulator on the channel with PET-MAD, 10 runs (298 atoms): 1,181 to 2,015 s each on 16 vCPUs (AMD EPYC).", "r²SCAN relaxation of the stack in our DFT code, 10 runs (388 atoms): 506 to 1,009 s each on 16 vCPUs (Intel Xeon)."]}